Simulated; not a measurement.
{"formula": "Cs2Tl3InBr6", "space_group": "C2/m", "property": "electric field gradients and quadrupole couplings", "method": {"name": "r²SCAN+rVV10", "program": "dft", "known_error": "In our tests on 74 crystals, 83 quadrupole couplings of various elements lay typically 10% from the measured ones, and within 25% four times in five, though small ones can be far off."}, "notes": ["The gradients are for atoms at rest. Vzz is the tensor's principal value of largest size. A coupling is the size of eQVzz/h, for the isotope's tabulated quadrupole moment Q (Stone, IAEA, INDC(NDS)-0833, 2021). A site's number counts its element's sites in the structure's order.", "Spin–orbit coupling is left out, which can move the gradients at and beside Tl and In. In our tests it moved some heavy elements' by next to nothing, and Bi's in Bi₂Se₃ by over half.", "We haven't compared a gradient at Tl1 and Tl2 with measurement, so the known error doesn't cover it.", "The remaining notes are on the crystal's structure and ground state.", "Without spin–orbit coupling, the gap in r²SCAN+rVV10 of a halide of Tl or Pb is typically about 10% too narrow.", "With spin–orbit coupling a gap in r²SCAN+rVV10 is usually too narrow, so it needn't be nearer the real one than the gap without."], "values": {"sites": {"Cs": {"Vzz_1e21_V_per_m2": -2.03, "asymmetry": 0.67, "isotope": "133Cs", "quadrupole_coupling_size_MHz": 0.169, "highest_NQR_line_MHz": 0.034}, "Tl1": {"Vzz_1e21_V_per_m2": -5.57, "asymmetry": 0.05}, "Tl2": {"Vzz_1e21_V_per_m2": -2.42, "asymmetry": 0.78}, "In": {"Vzz_1e21_V_per_m2": -2.11, "asymmetry": 0.19, "isotope": "115In", "quadrupole_coupling_size_MHz": 39.4, "highest_NQR_line_MHz": 6.55}, "Br1": {"Vzz_1e21_V_per_m2": 0.99, "asymmetry": 0.63, "Vzz_axis": "at 20° to its shortest bond (to Tl)", "isotope": "79Br", "quadrupole_coupling_size_MHz": 7.4, "highest_NQR_line_MHz": 3.94}, "Br2": {"Vzz_1e21_V_per_m2": 3.0, "asymmetry": 0.33, "Vzz_axis": "towards a neighbouring In", "isotope": "79Br", "quadrupole_coupling_size_MHz": 22.4, "highest_NQR_line_MHz": 11.4}, "Br3": {"Vzz_1e21_V_per_m2": -3.26, "asymmetry": 0.07, "Vzz_axis": "along its bonds to Cs and Tl", "isotope": "79Br", "quadrupole_coupling_size_MHz": 24.3, "highest_NQR_line_MHz": 12.2}}}, "structure": {"cell": {"a": 20.833, "b": 4.809, "c": 9.622, "beta": 102.33}, "sites": [["Cs", "4i", 0.3355, 0, 0.1809], ["Tl", "2a", 0, 0, 0], ["Tl", "4i", 0.3314, 0, 0.6735], ["In", "2c", 0, 0, 0.5], ["Br", "4i", 0.1607, 0, 0.0858], ["Br", "4i", 0.1612, 0, 0.5519], ["Br", "4i", 0.4915, 0, 0.7443]], "relaxed_in": "r²SCAN+rVV10", "starting_structure": "a calculated one from the Alexandria database"}, "ground_state": {"method": "r²SCAN+rVV10", "program": "dft", "energy_above_hull_meV_per_atom": 62, "magnetic_order": "none"}, "notes_on_the_results": {"notes": ["By Löwdin's projections, Br1's p orbital along the axis of Vzz holds 1.79 electrons, and the two across it 1.80 each on average; Br2's p orbital along the axis of Vzz holds 1.78 electrons, and the two across it 1.80 each on average; Br3's p orbital along the axis of Vzz holds 1.80 electrons, and the two across it 1.79 each on average. These counts move charge from anions to cations, so they compare only between sites with like neighbours, and to about 0.03 electron. In our tests an imbalance of under 0.2 electron followed the gradient poorly."]}, "run_times": {"this_property": ["r²SCAN+rVV10 single point with electric field gradients (12 atoms, 96 k-points): 16 s on 16 vCPUs (Intel Xeon).", "r²SCAN+rVV10 single point (12 atoms, 96 k-points): 8 s on 16 vCPUs (AMD EPYC).", "Together these used 6.4 vCPU-minutes."]}}